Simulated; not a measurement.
{"formula": "Ir5In7", "space_group": "I4mm", "property": "orbital make-up of the electronic states", "method": {"name": "r²SCAN, with Löwdin's projections of the states", "program": "our DFT code", "known_error": "In our tests on 61 crystals, our DFT code and VASP agreed within 0.05 eV on a centre and 1 point on a share nine times in ten, but another choice of orbitals often changes a share by 10 to 60% of itself, and typically moves a centre by 0.1 eV, or by 0.3 for an early metal's d and 0.7 for a metal's p."}, "notes": ["Our DFT code projects the states on free atoms' orbitals, made orthogonal by Löwdin's method, and our own script averages over energy, so counts and shares are approximate.", "A shell's centre is the mean energy of the middle 80% of its filled states, over all its element's atoms, and its marks are the means around their 10% and 90% points. Its count includes its share of the bonds, so a formally empty shell has one too.", "Energies are from the Fermi level, and states are counted down to −12 eV, or −17 for In 5s and In 5p. A shell may have gaps between its marks, so its centre is a mean and needn't be a level. Weight in a distant band can pull a mark far out, and the centre too.", "Densities of states are of both spins, and are converged to about 5%, except beside narrow peaks and in dips. Those at the Fermi level are averaged over about 0.1 eV, so beside a steep edge they take in its tail.", "The rest of the states lies in shells that aren't named, such as most elements' outer s, or in no orbital, as between the atoms. Most metals' empty p shells aren't projected on, so their neighbours' counts and shares take in part of that weight.", "These states are calculated without spin–orbit coupling, which would split In 5p and Ir 5d."], "structure": {"cell": {"a": 8.724, "c": 6.305}, "sites": [["Ir", "2a", 0, 0, 0], ["Ir", "8d", 0.2369, 0, 0.2783], ["In", "2a", 0, 0, 0.5843], ["In", "4b", 0, 0.5, 0.0428], ["In", "8c", 0.2178, 0.2178, 0.9502]], "relaxed_in": "r²SCAN", "starting_structure": "a calculated one, made by putting other elements into a structure from the Materials Project or the Crystallography Open Database and relaxing it with the learned potential PET-OMat"}, "values": {"filled_shells": {"Ir 5d": {"electrons_per_atom": 8.1, "centre_eV": -2.43, "lower_mark_eV": -4.7, "upper_mark_eV": -0.7}, "In 5s": {"electrons_per_atom": 1.1, "centre_eV": -5.77, "lower_mark_eV": -8.6, "upper_mark_eV": -2.2}, "In 5p": {"electrons_per_atom": 1.9, "centre_eV": -3.46, "lower_mark_eV": -7.5, "upper_mark_eV": -0.7}}, "states_at_the_fermi_level_per_eV_per_atom": 0.64, "mean_states_per_eV_per_atom_in_ranges_from_the_fermi_level": {"−1.5 to 0 eV": 0.92, "−0.3 to 0 eV": 0.64, "0 to 0.3 eV": 0.52, "0 to 1.5 eV": 0.37}, "shares_at_the_fermi_level_percent": {"Ir 5d": 56, "In 5p": 29, "In 5s": 7, "the rest": 8}, "states_at_the_fermi_level_per_eV_per_atom_of_its_element": {"Ir 5d": 0.87, "In 5s": 0.074, "In 5p": 0.32}}, "ground_state": {"method": "r²SCAN", "program": "our DFT code", "energy_above_hull_meV_per_atom": 51, "magnetic_order": "none"}, "notes_on_the_results": {"notes": ["Within 1.5 eV of the Fermi level the density of states, per eV and atom and averaged over about 0.1 eV, is highest (1.52) at −1.00 eV. It stays above half of that from −1.43 to −0.33 eV. Within 1.5 eV of the Fermi level it is lowest (0.26) at +0.80 eV."]}, "run_times": {"this_property": ["Our DFT code, r²SCAN single point with density of states (12 atoms, 7×7×7 k-mesh, 13×13×13 k-mesh for the density of states): 65 s on 16 vCPUs (AMD EPYC)."]}}